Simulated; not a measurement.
{"reaction": "SnH3(NiPr2) → SnH3 + NiPr2", "what": "Loss of NiPr2 from (diisopropylamido)trihydridotin as a radical, in the gas", "ligands": {"NiPr2": "diisopropylamido"}, "about": "Each species is calculated as one uncharged molecule in vacuum, in its lowest form found, whatever its form in a real solid, liquid or vapour. Molecules are chosen to fill series, and some have never been made.", "series": ["Loss of NiPr2 from MH3(NiPr2) as a radical, in the gas", "Loss of X from SnH3X as a radical, in the gas", "Loss of NiPr2 from Sn(NiPr2)Z3 as a radical, in the gas"], "method": {"program": "The DFT code, in Gaussian basis sets, with all electrons and scalar relativity (X2C).", "structures": "Shapes, conformers and spins were searched with the learned potential OrbMol-v2. The lowest few of each spin were then relaxed in PBE0-D3(BJ), which also gave the harmonic vibrations. That used x2c-TZVPPall on C and H, and the energies' basis on other atoms.", "energies": "Single points on those structures, each with a search for lower electronic states, in x2c-TZVPPall (quadruple zeta from K on) with added diffuse functions, and with no counterpoise correction. Open shells are unrestricted, and so is a singlet where that lowers it. Each species has the spin that is lowest in ωB97M-V, which is the main method. ωB97M(2) is a double hybrid.", "CCSD(T)": "On restricted Hartree–Fock orbitals, in x2c-TZVPPall, plus MP2's change on going to x2c-QZVPPall with added diffuse functions. Hf to Hg instead have cc-pwCVTZ-PP and cc-pwCVQZ-PP, with core potentials. The valence is correlated, with any shells just under it, and the rest is frozen. It isn't extrapolated to a complete basis.", "thermal_terms": "An ideal gas at 1 bar, of rigid rotors with PBE0-D3(BJ)'s unscaled harmonic vibrations. The entropy of modes under about 100 cm⁻¹ is damped by Grimme's formula. Only one conformer counts, so entropies and free energies of floppy molecules are rough. All the methods share these terms, and the spin–orbit shift.", "charges_and_bond_orders": "Intrinsic charges and spin populations come from the DFT code's own form of intrinsic atomic orbitals, and bond orders are Wiberg–Mayer indices in similar orbitals.", "spin_orbit_coupling": "Its shift is that of self-consistent two-component PBE0, in a triple-zeta basis with spin–orbit core potentials on heavy atoms. A light degenerate radical has its first-order lowering instead, and a free F, Cl or Br atom has its hydride's shift plus that lowering (an atom's from the DFT code's built-in PBE atom)."}, "check_against_measurements": "This reaction counts as unchecked, as the check had too few cases like it. On 36 measured main-group bond enthalpies (nearly all to H, halogens or alkyls, and none of them to Ga or In), ωB97M-V is off by a mean of 10 kJ/mol (3.1%), and passes the marks that were set beforehand.", "check_of_the_search": "Of 139 random reactions that were searched again, with 2.5 times the effort and other random starts, 0 of 263 species and 2 of 32 saddles came out over 4 kJ/mol lower. The largest fall in a barrier was 41 kJ/mol (13%). The reaction enthalpies moved by a mean of 0.1 kJ/mol (0.04%). That leaves out 1 whose repeat hadn't ended.", "products_less_reactants": {"enthalpy_at_298_K_kJ_per_mol": {"ωB97M-V": 245.3, "PBE0-D3(BJ)": 231.9, "r²SCAN-D4": 215.3, "ωB97M(2)": 252.4, "CCSD(T)": 251.0}, "agreement": "The 5 values agree on its sign. They span 37 kJ/mol, or 15% of ωB97M-V's.", "its_parts_kJ_per_mol": {"ωB97M-V electronic energy": 257.1, "spin–orbit shift": -0.4, "PBE0-D3(BJ) zero-point energy": -14.9, "heating to 298 K": 3.4}, "PBE0-D3(BJ)_entropy_at_298_K_J_per_mol_K": 177, "ωB97M-V_Gibbs_energy_at_1_bar_kJ_per_mol": {"298 K": 193, "500 K": 156, "700 K": 121}, "D3(BJ)_dispersion's_part_of_PBE0's_value_kJ_per_mol": 19.3}, "the_broken_bond_in_PBE0-D3(BJ)": {"ligand": "NiPr2", "distances_Å": {"Sn–N": 2.036}, "bond_order": 0.83, "relaxed_force_constant_N_per_m": 260, "ligand's_intrinsic_charge_e": -0.33, "ligand's_Bader_charge_e": -0.53, "electronic_energy_to_part_the_unrelaxed_fragments_kJ_per_mol": 258, "their_relaxation_afterwards_kJ_per_mol": {"the rest": 0, "the ligand": -15}}, "ceilings_on_the_rate": {"method": "A rough ceiling, as no path was searched: the equilibrium constant, times the rate at which the two products would rejoin if every collision of hard spheres 5 Å across did so, and at most kT/h. A barrier to rejoining, a change of spin or the need to line up makes the real rate lower, perhaps by powers of ten. It's the forward rate alone, in the high-pressure limit, so a small molecule at a reactor's pressure can be far slower, and a surface far faster. The rates aren't checked against measurements, and an error of 10 kJ/mol changes one 8-fold at 300 °C. The methods share their entropies, whose error can be tenfold too, and isn't in the spread.", "200 °C": {"log10_of_the_rate_per_s": {"ωB97M-V": -8.1, "PBE0-D3(BJ)": -6.6, "r²SCAN-D4": -4.8, "ωB97M(2)": -8.9, "CCSD(T)": -8.7}, "spread_across_methods_in_powers_of_ten": 4.1, "in_ωB97M-V": {"set_by": "the products' parting", "ΔH_kJ_per_mol": 244, "log10_of_the_prefactor_of_exp(−ΔH/RT)_per_s": 18.9}}, "300 °C": {"log10_of_the_rate_per_s": {"ωB97M-V": -3.4, "PBE0-D3(BJ)": -2.2, "r²SCAN-D4": -0.7, "ωB97M(2)": -4.0, "CCSD(T)": -3.9}, "spread_across_methods_in_powers_of_ten": 3.4, "in_ωB97M-V": {"set_by": "the products' parting", "ΔH_kJ_per_mol": 243, "log10_of_the_prefactor_of_exp(−ΔH/RT)_per_s": 18.8}}, "400 °C": {"log10_of_the_rate_per_s": {"ωB97M-V": -0.1, "PBE0-D3(BJ)": 0.9, "r²SCAN-D4": 2.2, "ωB97M(2)": -0.7, "CCSD(T)": -0.6}, "spread_across_methods_in_powers_of_ten": 2.9, "in_ωB97M-V": {"set_by": "the products' parting", "ΔH_kJ_per_mol": 242, "log10_of_the_prefactor_of_exp(−ΔH/RT)_per_s": 18.7}}}, "species": [{"species": "SnH3(NiPr2)", "name": "(diisopropylamido)trihydridotin", "formula": "C6H17NSn", "spin": "singlet", "starts_relaxed": {"by the learned potential": 32, "by DFT, until clearly higher": 3}, "in_PBE0-D3(BJ)": {"bonds_to_the_centre": [{"ligand": "H", "count": 2, "distances_Å": {"Sn–H": 1.706}, "bond_order": 0.95, "relaxed_force_constant_N_per_m": 221, "ligand's_intrinsic_charge_e": -0.14}, {"ligand": "H", "count": 1, "distances_Å": {"Sn–H": 1.718}, "bond_order": 0.91, "relaxed_force_constant_N_per_m": 208, "ligand's_intrinsic_charge_e": -0.16}, {"ligand": "NiPr2", "count": 1, "distances_Å": {"Sn–N": 2.036}, "bond_order": 0.83, "relaxed_force_constant_N_per_m": 260, "ligand's_intrinsic_charge_e": -0.33}], "angles_degrees": {"H–Sn–H": [109, 110], "H–Sn–N": [107, 109, 112]}, "centre's_charge_e": {"intrinsic": 0.78, "Bader": 1.6}, "dipole_moment_D": 0.71, "highest_filled_level_eV": -5.84, "orbital_gap_eV": 5.53, "zero_point_energy_kJ_per_mol": 563.6, "entropy_at_298_K_J_per_mol_K": 453, "strongest_harmonic_infrared_bands_[cm⁻¹,km/mol]": [[702, 226], [1208, 81], [1893, 169], [1939, 148], [1952, 127]], "atoms_Å": "Sn 0.000 0.000 0.000; H -1.296 -0.412 -1.030; H -0.567 0.957 1.297; H 0.724 -1.425 0.632; C 3.687 0.360 -0.751; C 2.618 1.432 -0.548; C 2.510 1.795 0.922; N 1.316 1.095 -1.102; C 1.257 1.040 -2.559; C 0.059 1.821 -3.083; C 1.274 -0.370 -3.146; H 3.841 0.147 -1.809; H 3.393 -0.571 -0.257; H 4.645 0.680 -0.333; H 2.955 2.336 -1.076; H 3.466 2.170 1.291; H 2.257 0.923 1.535; H 1.750 2.561 1.083; H 2.160 1.552 -2.914; H 0.083 2.847 -2.716; H -0.876 1.364 -2.751; H 0.047 1.837 -4.176; H 0.355 -0.906 -2.893; H 2.117 -0.949 -2.768; H 1.339 -0.340 -4.236"}}, {"species": "SnH3", "name": "tin trihydride", "formula": "H3Sn", "spin": "doublet", "⟨S²⟩_in_ωB97M-V": 0.751, "starts_relaxed": {"by the learned potential": 16, "by DFT, until clearly higher": 3}, "in_PBE0-D3(BJ)": {"bonds_to_the_centre": [{"ligand": "H", "count": 3, "distances_Å": {"Sn–H": 1.716}, "bond_order": 0.96, "relaxed_force_constant_N_per_m": 209, "ligand's_intrinsic_charge_e": -0.13}], "angles_degrees": {"H–Sn–H": [110]}, "centre's_charge_e": {"intrinsic": 0.38, "Bader": 1.01}, "centre's_intrinsic_spin_population": 0.93, "dipole_moment_D": 0.27, "highest_filled_level_eV": -6.13, "orbital_gap_eV": 3.09, "zero_point_energy_kJ_per_mol": 46.1, "entropy_at_298_K_J_per_mol_K": 240, "strongest_harmonic_infrared_bands_[cm⁻¹,km/mol]": [[632, 93], [697, 132], [1870, 29], [1907, 440]], "atoms_Å": "Sn 0.000 0.000 0.000; H 1.246 -0.914 -0.747; H 0.474 1.646 0.113; H -0.314 -0.622 1.568"}}, {"species": "NiPr2", "name": "diisopropylaminyl radical", "formula": "C6H14N", "smiles": "CC(C)[N]C(C)C", "spin": "doublet", "⟨S²⟩_in_ωB97M-V": 0.754}], "run_times": ["search over shapes, conformers and spins, with the learned potential OrbMol-v2, 3 runs (4 to 25 atoms): 18 to 195 s each on 4 vCPUs (AMD EPYC).", "PBE0-D3(BJ) relaxations and vibrations, in the DFT code, 2 runs (21 to 25 atoms): 71 to 398 s each on 8 vCPUs (AMD EPYC).", "single points in four functionals, with PBE0's charges and bond orders, in the DFT code, 2 runs (21 to 25 atoms): 65 to 204 s each on 8 vCPUs (AMD EPYC).", "PBE0-D3(BJ) relaxations and vibrations, in the DFT code (4 atoms): 40 s on 4 vCPUs (AMD EPYC).", "single points in four functionals, with PBE0's charges and bond orders, in the DFT code (4 atoms): 15 s on 4 vCPUs (AMD EPYC).", "PBE0 single points without and with spin–orbit coupling, in the DFT code, 2 runs (21 to 25 atoms): 26 to 93 s each on 8 vCPUs (AMD EPYC).", "CCSD(T) in a triple-zeta basis, and MP2 in a quadruple-zeta one, in the DFT code, 2 runs (21 to 25 atoms): 586 to 595 s each on 32 vCPUs (AMD EPYC).", "PBE0 single points without and with spin–orbit coupling, in the DFT code (4 atoms): 5 s on 4 vCPUs (AMD EPYC).", "CCSD(T) in a triple-zeta basis, and MP2 in a quadruple-zeta one, in the DFT code (4 atoms): 10 s on 4 vCPUs (AMD EPYC).", "CCSD(T) in a triple-zeta basis, and MP2 in a quadruple-zeta one, in the DFT code, in which at least one calculation stopped for want of memory (21 atoms): 104 s on 16 vCPUs (AMD EPYC).", "PBE0-D3(BJ) single points of the two unrelaxed fragments, in the DFT code (21 atoms): 12 s on 8 vCPUs (AMD EPYC)."]}